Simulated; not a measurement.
{"formula": "SrAgScS3", "space_group": "P2_1/m", "property": "Seebeck coefficient against doping and temperature", "of": {"carriers": "electrons"}, "method": {"name": "Boltzmann equation at a constant relaxation time, on HSE06's bands with spin–orbit coupling, as our own script fitted them to its levels and r²SCAN's", "program": "The DFT code and BoltzTraP2 26.3.1", "known_error": "In our tests on 16 doped crystals with gaps under 1 eV in r²SCAN, it missed 66 measured coefficients by 20 μV/K in the median, and nine in ten by under 70. Our checks add no k-points between the lines that a note describes, so a value can occasionally be off by several times what they show, above all where many bands cross near an edge, as in a supercell."}, "notes": ["Each mass is that of one parabolic band with as many electrons and the same conductivity or Seebeck coefficient.", "The values without an axis are for grains of all orientations side by side. In so low a symmetry the axes are the conductivity's principal ones, which are found anew at each doping and temperature.", "While one sign of carrier conducts, the coefficient depends on how the relaxation time changes with energy, and not on its length. The second set of values has scattering in proportion to the density of states, which in doped crystals missed measurements by more, nearly always falling short, and sometimes had the wrong sign.", "The highest power factor is sought among the dopings of 10¹⁷ to 10²¹ per cm³ that give the coefficient the carriers' own sign, and leave the Fermi level within 0.5 eV of the gap.", "Doping only moves the Fermi level in the static crystal's bands, which is crude at 10²¹ per cm³. Phonon drag and polarons are left out, and whether the crystal can be so doped or so heated isn't calculated.", "The remaining notes are on the crystal's structure and ground state.", "r²SCAN puts Cu's and Ag's filled d levels too high, so such a compound's gap is typically 0.6 to 1.1 eV too narrow, and can close."], "structure": {"cell": {"a": 7.842, "b": 3.927, "c": 8.855, "beta": 106.18}, "sites": [["Ag", "2e", 0.1014, 0.25, 0.091], ["Sr", "2e", 0.2164, 0.25, 0.7491], ["Sc", "2e", 0.6764, 0.25, 0.6573], ["S", "2e", 0.1045, 0.25, 0.3717], ["S", "2e", 0.5519, 0.25, 0.3556], ["S", "2e", 0.7226, 0.25, 0.9664]], "relaxed_in": "r²SCAN", "starting_structure": "a calculated one from the Alexandria database"}, "values": {"net_doping_per_cm3": [1e+18, 1e+19, 1e+20, 1e+21], "seebeck_coefficient_microvolt_per_K": {"300 K": [-441, -248, -91, -20], "600 K": [-532, -336, -153, -37], "900 K": [-582, -385, -195, -54]}, "seebeck_coefficient_with_scattering_by_density_of_states_microvolt_per_K": {"300 K": [-393, -202, -56, -2], "600 K": [-482, -286, -114, -6], "900 K": [-535, -338, -155, -12]}, "seebeck_coefficient_by_axis_microvolt_per_K": {"best conducting": {"300 K": [-443, -250, -94, -20], "600 K": [-537, -340, -158, -40], "900 K": [-588, -391, -200, -59]}, "second": {"300 K": [-441, -247, -91, -16], "600 K": [-532, -336, -153, -30], "900 K": [-582, -384, -193, -43]}, "third": {"300 K": [-432, -238, -69, -48], "600 K": [-503, -305, -114, -76], "900 K": [-543, -345, -152, -94]}}, "conductivity_over_relaxation_time_1e18_per_ohm_m_s": {"300 K": [0.052, 0.52, 4.9, 35], "600 K": [0.049, 0.49, 4.7, 35], "900 K": [0.046, 0.46, 4.5, 34]}, "conductivity_over_relaxation_time_by_axis_1e18_per_ohm_m_s": {"best conducting": {"300 K": [0.073, 0.73, 7.1, 56], "600 K": [0.071, 0.71, 6.9, 56], "900 K": [0.068, 0.68, 6.7, 55]}, "second": {"300 K": [0.07, 0.7, 6.6, 45], "600 K": [0.066, 0.66, 6.3, 44], "900 K": [0.062, 0.62, 6.0, 42]}, "third": {"300 K": [0.013, 0.13, 1.1, 3.5], "600 K": [0.011, 0.11, 0.89, 3.8], "900 K": [0.0087, 0.086, 0.73, 4.0]}}, "undoped_seebeck_coefficient_microvolt_per_K": {"900 K": -281}, "undoped_seebeck_coefficient_with_scattering_by_density_of_states_microvolt_per_K": {"900 K": -638}, "undoped_seebeck_coefficient_by_axis_microvolt_per_K": {"best conducting": {"900 K": 0}, "second": {"900 K": -782}, "third": {"900 K": -396}}, "undoped_conductivity_over_relaxation_time_1e18_per_ohm_m_s": {"900 K": 0.00027}, "undoped_conductivity_over_relaxation_time_by_axis_1e18_per_ohm_m_s": {"best conducting": {"900 K": 0.0005}, "second": {"900 K": 0.00027}, "third": {"900 K": 4.7e-05}}, "undoped_carriers_of_each_sign_per_cm3": {"900 K": 3800000000000000.0}, "fermi_level_above_the_conduction_band_bottom_eV": {"300 K": [-0.07, 0.0, 0.11, 0.49], "600 K": [-0.19, -0.07, 0.09, 0.49], "900 K": [-0.34, -0.16, 0.05, 0.47]}, "conductivity_mass_in_electron_masses": {"300 K": [0.54, 0.54, 0.57, 0.8], "600 K": [0.57, 0.57, 0.6, 0.81], "900 K": [0.61, 0.61, 0.63, 0.83]}, "seebeck_mass_in_electron_masses": {"300 K": [0.66, 0.67, 0.69, 0.65], "600 K": [0.68, 0.68, 0.68, 0.62], "900 K": [0.66, 0.66, 0.66, 0.61]}, "highest_power_factor_over_relaxation_time_1e10_W_per_m_K2_s": {"300 K": 4.3, "600 K": 11, "900 K": 18}, "doping_at_that_power_factor_per_cm3": {"300 K": 5e+19, "600 K": 1e+20, "900 K": 2e+20}, "seebeck_coefficient_at_that_power_factor_microvolt_per_K": {"300 K": -132, "600 K": -148, "900 K": -157}, "gap_of_these_bands_eV": 1.61}, "ground_state": {"method": "r²SCAN", "program": "dft", "energy_above_hull_meV_per_atom": 45, "magnetic_order": "none"}, "notes_on_the_results": {"notes": ["The bands are r²SCAN's, corrected by a fit to HSE06's own levels at 38 k-points. Near the edges the fit misses a point that is left out of it by about 2 meV, on average.", "The bands have a gap of 1.61 eV, against a gap of 0.99 eV in r²SCAN with spin–orbit coupling.", "Within 0.3 eV of their bottom, the conduction bands have minima at the zone-boundary point k = (0, 0, 0.5) (one valley). Here k is in the reciprocal axes of the conventional cell. Valleys with a barrier of under 15 meV between them count as one. Where two bands cross, the interpolation can make the crossing look like a valley.", "The sums count the calculated bands' states within 1.2 eV of the band edges, with BoltzTraP2's limit on the Fermi function's argument (fd._FD_XMAX) set to 60. For the second set, our script finds the mean squared velocity at each energy in bins of 0.005 meV, on up to eight randomly shifted k-meshes.", "BoltzTraP2 interpolated the bands from 409 k-points that symmetry leaves distinct, and misses further points near the edges by about 1 meV. The crystal's lattice planes lie up to 8.5 Å apart, so each k-point near a band edge was put on a line of 12 across the zone, at right angles to those planes. As a check, the sums were repeated with lines of half as many, and with a Fourier series that is smoother from one line to the next, each time with other random shifts. That changes the given tables of Seebeck coefficients and conductivities by 1% or less, with a coefficient's size taken as at least 86 μV/K and at most 500.", "The undoped values hang on the gap, and the coefficient above all on the assumption that electrons and holes have the same relaxation time. At 900 K they hold only for a perfect crystal, since a real one's defects can outnumber so few carriers. At 300 and 600 K so few carriers cross the gap that they aren't given."]}, "run_times": {"this_property": ["r²SCAN+SOC single point with band energies, 5 runs (12 atoms, 36 k-points): from 19 s (bands at 26 k-points) to 79 s (bands at 92 k-points) on 16 vCPUs (Intel Xeon), summing to 3.8 min.", "Gaussian-process model of a hybrid's correction to the bands, 3 runs: 1 s each on 4 vCPUs (AMD EPYC), summing to 3 s.", "HSE06+SOC single point with band energies, 2 runs (12 atoms, 18 k-points, light settings): 74 s (bands at 12 k-points) and 4.1 min (bands at 18 k-points) on 16 vCPUs (Intel Xeon).", "r²SCAN+SOC single point with band energies, 2 runs (12 atoms, 36 k-points, bands at 97 k-points): 62 to 73 s each on 16 vCPUs (Intel Xeon).", "BoltzTraP2, band interpolation and Boltzmann transport, 3 runs (12 atoms, 8 bands): from 11 s to 13 s (both of those: 409 irreducible k-points) on 4 vCPUs (AMD EPYC), summing to 37 s.", "BoltzTraP2, band interpolation and search for valleys (12 atoms, 8 bands, 221 irreducible k-points): 3 s on 4 vCPUs (AMD EPYC).", "Together these used 3.1 vCPU-hours."]}}